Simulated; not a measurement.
{"property": "adsorption energy", "adsorbate": "SiH3(NMe2)", "adsorbate_name": "(dimethylamino)silane", "adsorbate_formula": "C2H9NSi", "surface": "graphite(0001)", "series": ["Adsorption of SiH3(NMe2) on layered materials, changing the material"], "definition": "The energy of the slab with one adsorbate, less those of the relaxed clean slab and the free adsorbate, so that a negative one means binding. It has no zero-point, thermal or spin–orbit term.", "method": "Plane-wave PAW DFT, with a dipole correction and Gaussian smearing of 0.2 eV, extrapolated to none. r²SCAN+rVV10 relaxed the slabs at a cutoff of 570 eV with a shifted 3×3 mesh. rev-vdW-DF2 and RPBE-D3 are self-consistent single points on those structures, at 510 eV. D3 is the dftd3 library's, with zero damping for RPBE. The free adsorbate is in a box, at Γ with 0.01 eV of smearing, relaxed from a conformer that the learned potential OrbMol chose. The DFT code's cutoffs are the middle of a smooth edge, and its single points have its search for lower electronic states. The slab's runs have no spin.", "slab": "The slab was cut from the bulk crystal, with 3 sheets. The lowest 2 are held. Its cell has 150 C, and one adsorbate on one side, which is 0.77 per nm².", "search": "The learned potential PET-MAD with D3 and another learned potential proposed poses from 240 starts and 48 further moves. DFT took a few steps in 10 trials, and went on to relax 4. The search was for the whole molecule, and didn't look for its reactions, whose products may lie much lower. Starts were put in contact, so a barrier may lie between the gas and a structure here.", "known_errors": "Against 9 measured energies of hydrocarbons, N₂ and CO on graphite or graphene, r²SCAN+rVV10 passed our check. It missed them by 0.01 eV on average (3% of their mean), and changes between like cases by 0.02 eV (7%). The other methods' errors in the energies were 6% in rev-vdW-DF2 and 6% in RPBE-D3. None of those adsorbates had Si, so this case counts as unchecked. In 76 adsorptions of molecules on silicon and, less often, its oxide and nitride, mostly weak ones, the mean differences from our values corrected to CCSD(T) were 8% (0.05 eV) for r²SCAN+rVV10, 10% for rev-vdW-DF2, 12% for ωB97M-V, 15% for RPBE-D3 and 17% for HSE06-D3. In 70 random cases, two searches that were at least as thorough as this one differed by over 0.05 eV in five (by up to 1.2 eV, or about 50%), and in a sixth only one of them found a minimum with the molecule whole. So a lower structure is missed in a few per cent or more. In 25 cases, 1.3 to 2 times the area moved the energy by 0.02 eV on average (1%), and 0.19 at most. In 27 cases on nine crystalline faces, a slab half as thick again moved it by 0.01 eV on average (1%) and 0.08 at most, but on rutile TiO₂(110) the thickness moved it by up to 0.3 eV (12%).", "adsorption_energy_eV": {"r²SCAN+rVV10": -0.51, "rev-vdW-DF2": -0.48, "RPBE-D3": -0.46}, "agreement": "The 3 functionals agree on the sign. They span 0.05 eV, or 10% of r²SCAN+rVV10's value.", "log10_of_the_desorption_rate_per_s": {"about": "Only an estimate, which takes the binding energy for the barrier. Its prefactor of 1e16 per second is assumed, and could be off by two or three powers of ten. Each 0.1 eV of error in the energy is about another, and r²SCAN+rVV10 mostly binds too strongly, so the true rate is probably higher, and may lie outside the range. A reaction may come first.", "150 °C": {"r²SCAN+rVV10": 10, "range_over_the_functionals": [10, 11]}, "300 °C": {"r²SCAN+rVV10": 12, "range_over_the_functionals": [12, 12]}}, "in_r²SCAN+rVV10": {"geometry": {"about": "A bond here is a distance within 0.4 Å of the sum of two covalent radii, or 0.3 Å with H.", "binding": "No atom of it is within bonding distance of the surface, and it has no ordinary hydrogen bond.", "pair_that_comes_nearest_to_a_bond_ang": {"adsorbate Si to surface C": 3.48}, "height_of_its_lowest_N_over_the_outermost_C_ang": 3.12, "largest_move_in_the_slab_but_for_H_ang": {"C": 0.04}, "shortest_distance_to_its_periodic_images_ang": 7.65}, "parts_of_the_energy_eV": {"straining_the_slab": 0.0, "straining_the_adsorbate": 0.0, "joining_the_two_in_those_shapes": -0.51}, "rVV10's_term_within_the_whole_eV": -0.35, "bader_charges_e": {"net_on_the_adsorbate's_atoms": 0.01}, "dipole_of_the_free_adsorbate_debye": 1.03, "work_function_clean_and_covered_eV": [4.29, 4.25], "structure": {"about": "In Å, from the slab's nearest atom, with z along the outward normal.", "cell_ang": [[12.274, 0.0, 0.0], [-6.137, 10.629, 0.0], [0.0, 0.0, 28.0]], "adsorbate": ["Si 1.16 -2.13 3.49", "H 2.39 -2.71 2.89", "H -0.06 -2.72 2.89", "H 1.17 -2.47 4.94", "C -0.06 0.33 3.35", "N 1.15 -0.44 3.15", "C 2.36 0.34 3.36", "H -0.06 1.22 2.71", "H -0.18 0.67 4.39", "H -0.94 -0.27 3.09", "H 2.35 1.23 2.72", "H 2.46 0.68 4.40", "H 3.24 -0.25 3.10"], "nearest_atoms_of_the_slab": ["C 0.00 0.00 0.00", "C 2.45 0.00 0.00", "C 1.23 0.71 0.00", "C -1.23 0.71 0.01", "C 1.23 2.12 0.02", "C 3.68 0.71 0.02", "C -1.23 2.13 0.02", "C 0.00 2.83 0.02", "C 2.46 2.83 0.02", "C 3.68 2.13 0.02", "C 2.45 -1.42 0.01", "C -1.23 -2.12 0.01", "C 1.23 -2.12 0.00", "C 0.00 -1.42 0.00", "C 3.68 -2.12 0.02", "C -1.23 -3.54 0.02", "C 1.23 -3.54 0.01", "C 3.68 -3.54 0.02", "C 0.00 -4.25 0.02", "C 2.45 -4.25 0.02", "C -2.46 0.00 0.02", "C 4.91 0.00 0.02", "C -2.46 -1.42 0.02", "C 4.91 -1.42 0.03"]}}, "orbital_levels_from_the_vacuum_eV": {"about": "An empty level within 1.2 eV of the vacuum is left out.", "r²SCAN+rVV10": {"free_adsorbate": {"highest_filled": -5.36}}}, "runs_below": "They are those on the slab with its adsorbate, and any that ran out of memory. The references' had like inputs, and are left out with their warnings. The first steps were stopped after six on purpose, which the DFT code can call a failure.", "run_times": ["relaxations with a learned potential, and not DFT (163 atoms): 31 s on one shared H100.", "search for poses with the learned potential PET-MAD-S 1.6.0 and D3 (163 atoms): 2,675 s on 16 vCPUs (AMD EPYC).", "r²SCAN+rVV10 first steps from several poses in the DFT code, 3 runs (163 atoms): 847 to 1,702 s each on 8 vCPUs (Intel Xeon).", "r²SCAN+rVV10 relaxation, 4 runs (163 atoms): 1,747 to 2,117 s each on 8 vCPUs (Intel Xeon).", "r²SCAN+rVV10 single point (163 atoms): 589 s on 8 vCPUs (Intel Xeon).", "rev-vdW-DF2 and RPBE single points (163 atoms): 262 s on 8 vCPUs (Intel Xeon)."]}